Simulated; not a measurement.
{"formula": "Pb2MnReO6", "space_group": "I4mm", "property": "magnetic ordering temperature, exchange couplings and magnons", "method": {"name": "r²SCAN+U (U = 1.7 eV on Mn) fit to collinear orders' energies, with a classical Monte Carlo", "program": "The DFT code and UppASD 6.0.2", "known_error": "On oxides and fluorides with a U it was mostly too low, and came within a quarter of the measured ordering temperature for 7 of 9 in our first test but only 1 of 11 in a second, where it gave 0.1 to 2 times the measured one, and it was far too high for a ferromagnetic iodide."}, "notes": ["These values belong to the calculated collinear order, which may well not be the real one, and another order would have others.", "The couplings are from the energies of collinear orders, with the relaxed crystal held. 22 runs were made, in cells of up to 40 atoms. The k-meshes have 32 to 75 points.", "The model leaves out anisotropy, which can hold a collinear order against a small gain.", "The Curie–Weiss temperature is much rougher than an ordering temperature, and can have the wrong sign where couplings compete.", "A coupling's neighbours are the number of such pairs that an atom of its first site has, on average.", "With a U the couplings and magnons may still be too strong. Classical spins order too low, which can hide that in the temperature.", "The values leave out spin–orbit coupling.", "The remaining notes are on the crystal's structure and ground state.", "The magnetic orders were compared without spin–orbit coupling, which is strong on Re, and can change which is lowest.", "r²SCAN+U can choose the wrong magnetic order, or give one to a crystal that really has none."], "caution": "Some of these results are doubtful; see the notes after them.", "values": {"neel_temperature_K": null, "mean_field_temperature_K": null, "curie_weiss_temperature_K": -56, "model_keeps_the_order": false, "magnon_bandwidth_meV": null, "mean_spins_with_what_they_induce_μB": {"Mn": 5.5, "Re": 0.5}, "chief_couplings": [{"pair": "Mn–Re", "distance_Å": 4.01, "neighbours": 1, "spins": "parallel", "J_meV": 2.67}, {"pair": "Mn–Re", "distance_Å": 4.01, "neighbours": 4, "spins": "opposed", "J_meV": -1.57}, {"pair": "Mn–Re", "distance_Å": 6.91, "neighbours": 4, "spins": "parallel", "J_meV": -0.25}, {"pair": "Mn–Re", "distance_Å": 7.38, "neighbours": 4, "spins": "parallel", "J_meV": 0.08}, {"pair": "Mn–Mn", "distance_Å": 5.64, "neighbours": 4, "spins": "parallel", "J_meV": 0.26}, {"pair": "Mn–Mn", "distance_Å": 5.92, "neighbours": 8, "spins": "opposed", "J_meV": -1.84}, {"pair": "Re–Re", "distance_Å": 5.64, "neighbours": 4, "spins": "parallel", "J_meV": -4.99}, {"pair": "Re–Re", "distance_Å": 5.92, "neighbours": 8, "spins": "opposed", "J_meV": 0.27}, {"pair": "Re–Re", "distance_Å": 7.98, "neighbours": 4, "spins": "parallel", "J_meV": -0.39}]}, "structure": {"cell": {"a": 5.642, "c": 8.754}, "sites": [["Pb", "4b", 0, 0.5, 0], ["Mn", "2a", 0, 0, 0.2348], ["Re", "2a", 0, 0, 0.6912], ["O", "2a", 0, 0, 0.4643], ["O", "2a", 0, 0, 0.8931], ["O", "8c", 0.2435, 0.2435, 0.6651]], "relaxed_in": "r²SCAN+U (U = 1.7 eV on Mn)", "starting_structure": "a calculated one from the Materials Project"}, "ground_state": {"method": "r²SCAN+U", "program": "dft", "energy_above_hull_meV_per_atom": 6, "magnetic_order": "antiferromagnetic"}, "notes_on_the_results": {"notes": ["They are fitted to E = −Σ J e·e over pairs of unit vectors, so a positive J favours parallel spins. There are 11 couplings, out to 8.0 Å, which take in those of longer bonds. Of the couplings, 2 are too small to tell from none, and taken as none. The fit misses the energies by 0.14 meV per spin, where those energies span 19 meV per spin. One of the orders lies 6.6 meV per spin below the calculated order.", "All of one atom's couplings add up to: Mn +24.1, Re −15.4 meV. In such a sum each counts as positive where it favours this order. In the model, parallel spins lie 13 meV per spin above this order, with the structure held.", "Cooled in UppASD, the model ends in a spiral or canted state, 7.0 meV per spin below this order. That gain is 76.4% of the cooled state's energy. In that state the Mn–Re pairs at 4.01 Å that are opposed in this order have a mean cosine of −0.18, and the Re–Re pairs at 5.64 Å that are parallel in this order have a mean cosine of −0.93.", "In a classical Monte Carlo (UppASD) the cooled state orders at 48 K, against 74 K in mean field. Since that state isn't the collinear order that was calculated, neither of its temperatures is given as a value.", "With the same couplings, quantum spins that all had one S would have mean-field and Curie–Weiss temperatures (S + 1)/S times as large as these classical ones. But the model's moments differ in size, and if the real spins do too, no such factor holds.", "The remaining notes are on the crystal's structure and ground state.", "The crystal's relaxation began in space group Fm-3m with 10 atoms in the primitive cell, and didn't keep that symmetry.", "Against the structure on which the magnetic orders were first compared, the lowest one's relaxation strains the crystal by up to 7.5% and shifts atoms by up to 0.38 Å.", "The crystal has moments on Re, which has no U, and in our tests on such compounds so narrow a gap in r²SCAN+U was typically a seventh of HSE06's."]}, "run_times": {"this_property": ["r²SCAN+U single point, 22 runs (spin-polarised): from 11 s (20 atoms, 75 k-points) to 53 s (40 atoms, 36 k-points) on 16 vCPUs (AMD EPYC), summing to 10 min.", "UppASD, classical Heisenberg Monte Carlo temperature scan with the model's ground state (4 spins and 54 couplings per cell, supercells of some thousands of spins): 40 s on 16 vCPUs (AMD EPYC).", "Together these used 2.8 vCPU-hours."]}}